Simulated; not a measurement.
{"formula": "Pb2Bi2Se2S3", "space_group": "P-3m1", "property": "effective masses", "method": {"name": "r²SCAN+rVV10 without spin–orbit coupling or phonons, as the bare bands' conductivity masses, averaged over each edge's carriers at 300 K", "program": "The DFT code and BoltzTraP2 26.3.1", "known_error": "In our tests on two lead chalcogenides, of whose gaps spin–orbit coupling takes much, masses without it were about four times the measured ones or more."}, "notes": ["A carrier's mass is the harmonic mean over directions.", "The distance to the next band is the least at one k-point, among the states within 0.1 eV of the edge.", "The remaining notes are on the crystal's structure and ground state.", "The ground state's two gaps alone don't show whether spin–orbit coupling has inverted the bands.", "Without spin–orbit coupling, the gap in r²SCAN+rVV10 of a compound of Pb, Bi or Po can be far wider than the real one, as it is in PbTe and Bi₂Te₃.", "With spin–orbit coupling a gap in r²SCAN+rVV10 is usually too narrow, unless the bands are inverted, so it needn't be nearer the real one than the gap without."], "caution": "Some of these results are doubtful; see the notes after them.", "structure": {"cell": {"a": 4.138, "c": 16.522}, "sites": [["Pb", "2d", "1/3", "2/3", 0.1061], ["Bi", "2c", 0, 0, 0.3208], ["Se", "2d", "1/3", "2/3", 0.4144], ["S", "1a", 0, 0, 0], ["S", "2d", "1/3", "2/3", 0.789]], "relaxed_in": "r²SCAN+rVV10", "starting_structure": "a guess, made by putting other elements into another crystal's structure, and relaxing or resizing it with learned potentials"}, "values": {"electron_mass_mₑ": 0.22, "electron_masses_by_direction_mₑ": {"in the ab plane": 0.17, "along c": 0.61}, "electron_density_of_states_mass_mₑ": 0.23, "effective_density_of_conduction_states_at_300_K_per_cm3": 2.8e+18, "conduction_bottom_at": "Γ", "distance_to_the_next_conduction_band_eV": 0.54, "hole_mass_mₑ": 0.31, "hole_masses_by_direction_mₑ": {"in the ab plane": 0.27, "along c": 0.47}, "hole_density_of_states_mass_mₑ": 0.3, "effective_density_of_valence_states_at_300_K_per_cm3": 4.1e+18, "valence_top_at": "Γ", "distance_to_the_next_valence_band_eV": 0.43}, "ground_state": {"method": "r²SCAN+rVV10", "program": "dft", "energy_above_hull_meV_per_atom": 4, "magnetic_order": "none"}, "notes_on_the_results": {"notes": ["Spin–orbit coupling, which is left out, takes much of HSE06's gap, so the real masses may be far from these, and even several times lighter.", "Spin–orbit coupling may invert these bands, which would make these masses false."]}, "run_times": {"this_property": ["r²SCAN+rVV10 single point with band energies, 2 runs (9 atoms, 144 k-points): 18 s (bands at 36 k-points) and 18 s (bands at 43 k-points) on 4 vCPUs (Intel Xeon).", "r²SCAN+rVV10 single point with band energies, 4 runs (9 atoms, 144 k-points): from 12 s (bands at 320 k-points) to 15 s (bands at 136 k-points) on 16 vCPUs, summing to 53 s.", "BoltzTraP2, band interpolation and Boltzmann transport (9 atoms, 3 bands, 281 irreducible k-points): 17 s on 4 vCPUs (Intel Xeon).", "Together these used 18 vCPU-minutes."]}}